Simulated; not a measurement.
{"formula": "(NH4)2S2O8", "space_group": "P2_1/c", "property": "electric field gradients and quadrupole couplings", "method": {"name": "r²SCAN+rVV10", "program": "dft", "known_error": "In our tests on 74 crystals, 83 quadrupole couplings of various elements lay typically 10% from the measured ones, and within 25% four times in five, though small ones can be far off."}, "notes": ["The gradients are for atoms at rest. Vzz is the tensor's principal value of largest size. A coupling is the size of eQVzz/h, for the isotope's tabulated quadrupole moment Q (Stone, IAEA, INDC(NDS)-0833, 2021). A site's number counts its element's sites in the structure's order.", "Our tests had no ²H, and no ¹⁴N in a molecule. Where water or a CH₃, NH₃ or NH₄ group turns, a measured coupling is an average, and can be far smaller.", "The remaining notes are on the crystal's structure and ground state.", "In a crystal of molecules, the gap in r²SCAN+rVV10 was typically 35 to 45% narrower than by G₀W₀ in our tests."], "caution": "Some of these results are doubtful; see the notes after them.", "structure": {"cell": {"a": 6.157, "b": 7.791, "c": 9.379, "beta": 126.75}, "sites": [["N", "4e", 0.0678, 0.1121, 0.3403], ["H", "4e", 0.0459, 0.7085, 0.2476], ["H", "4e", 0.0582, 0.5159, 0.1739], ["H", "4e", 0.1939, 0.0627, 0.3133], ["H", "4e", 0.1774, 0.1569, 0.4686], ["S", "4e", 0.4253, 0.6503, 0.6388], ["O", "4e", 0.2404, 0.5921, 0.6747], ["O", "4e", 0.291, 0.1602, 0.7073], ["O", "4e", 0.3369, 0.7045, 0.0203], ["O", "4e", 0.4087, 0.0193, 0.0253]], "relaxed_in": "r²SCAN+rVV10", "starting_structure": "a measured one from the Crystallography Open Database"}, "values": {"sites": {"N": {"Vzz_1e21_V_per_m2": 0.3, "asymmetry": 0.67, "Vzz_axis": "towards a neighbouring H", "isotope": "14N", "quadrupole_coupling_size_MHz": 0.147, "highest_NQR_line_MHz": 0.135}, "H1": {"Vzz_1e21_V_per_m2": 3.17, "asymmetry": 0.02, "isotope": "2H", "quadrupole_coupling_size_MHz": 0.219, "highest_NQR_line_MHz": 0.166}, "H2": {"Vzz_1e21_V_per_m2": 2.87, "asymmetry": 0.01, "isotope": "2H", "quadrupole_coupling_size_MHz": 0.198, "highest_NQR_line_MHz": 0.149}, "H3": {"Vzz_1e21_V_per_m2": 3.01, "asymmetry": 0.01, "isotope": "2H", "quadrupole_coupling_size_MHz": 0.208, "highest_NQR_line_MHz": 0.156}, "H4": {"Vzz_1e21_V_per_m2": 2.97, "asymmetry": 0.0, "isotope": "2H", "quadrupole_coupling_size_MHz": 0.205, "highest_NQR_line_MHz": 0.154}, "S": {"Vzz_1e21_V_per_m2": 7.59, "asymmetry": 0.17, "isotope": "33S", "quadrupole_coupling_size_MHz": 12.7, "highest_NQR_line_MHz": 6.39}, "O1": {"Vzz_1e21_V_per_m2": 12.2, "asymmetry": 0.4, "isotope": "17O", "quadrupole_coupling_size_MHz": 7.58, "highest_NQR_line_MHz": 2.21}, "O2": {"Vzz_1e21_V_per_m2": 12.8, "asymmetry": 0.33, "isotope": "17O", "quadrupole_coupling_size_MHz": 7.95, "highest_NQR_line_MHz": 2.34}, "O3": {"Vzz_1e21_V_per_m2": 12.4, "asymmetry": 0.31, "isotope": "17O", "quadrupole_coupling_size_MHz": 7.68, "highest_NQR_line_MHz": 2.26}, "O4": {"Vzz_1e21_V_per_m2": 27.0, "asymmetry": 0.92, "isotope": "17O", "quadrupole_coupling_size_MHz": 16.7, "highest_NQR_line_MHz": 4.47}}}, "ground_state": {"method": "r²SCAN+rVV10", "program": "dft", "energy_above_hull_meV_per_atom": 126, "magnetic_order": "none"}, "notes_on_the_results": {"notes": ["By Löwdin's projections, N's p orbital along the axis of Vzz holds 1.40 electrons, and the two across it 1.41 each on average. These counts move charge from anions to cations, so they compare only between sites with like neighbours, and to about 0.03 electron. In our tests an imbalance of under 0.2 electron followed the gradient poorly.", "Where the asymmetry is near 1, Vzz's sign and axis say little."]}, "run_times": {"this_property": ["r²SCAN+rVV10 single point with electric field gradients (40 atoms, 112 k-points): 7 s on 16 vCPUs (AMD EPYC).", "r²SCAN+rVV10 single point (40 atoms, 112 k-points): 21 s on 16 vCPUs (Intel Xeon).", "Together these used 7.5 vCPU-minutes."]}}